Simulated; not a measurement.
{"formula": "Y2Au2In", "space_group": "P4/mbm", "property": "phonon-limited electrical resistivity", "method": {"name": "Harmonic phonons and their coupling to the electrons by linear response in r²SCAN, without spin–orbit coupling, and then the Boltzmann equation, whose result our own script scales to the converged plasma energy", "program": "dft", "known_error": "In our tests it gave 0.35 to 1.6 times the measured resistivities of 37 compounds, and typically 0.85 times."}, "notes": ["The mesh of phonons stands for a supercell 11 Å wide. The electrons' smearing of 0.4 eV, with which the phonons were calculated, can hide a weak charge-density wave. For the sums over the Fermi surface, the phonons and their coupling were interpolated onto a much denser mesh.", "The resistivity that is given without an axis is the inverse of the conductivity's mean over directions, the mean free path is a mean too, and the plasma energy a root mean square.", "Spin fluctuations are left out, and if they are strong here they would add to the resistivity. Spin–orbit coupling is left out, which may matter with Au.", "In our tests on 20 superconductors, λ in r²SCAN was typically 1.5 times the value inferred from experiment."], "caution": "Some of these results are doubtful; see the notes after them.", "values": {"resistivity_300K_microohm_cm": 43, "resistivity_by_axis_300K_microohm_cm": {"a": 68, "c": 25}, "resistivity_rise_300K_percent_per_K": 0.34, "resistivity_77K_microohm_cm": 9.3, "resistivity_of_8nm_wire_along_best_of_three_axes_300K_microohm_cm": 30, "current_weighted_mean_free_path_300K_nm": 4.3, "drude_lifetime_300K_fs": 7.0, "electronic_thermal_conductivity_by_wiedemann_franz_300K_W_per_m_K": 17, "plasma_energy_eV": 4.0, "plasma_energy_by_axis_eV": {"a": 3.0, "c": 5.5}, "root_mean_square_fermi_speed_1e6_m_per_s": 0.45, "states_of_both_spins_at_fermi_level_per_eV_per_atom": 0.7, "electron_phonon_coupling_lambda": 0.59, "transport_electron_phonon_coupling": 0.72, "phonon_energy_below_which_half_of_the_transport_coupling_lies_meV": 8.3, "phonon_energy_below_which_half_of_the_resistivity_at_77K_lies_meV": 7.2}, "structure": {"cell": {"a": 7.92, "c": 3.731}, "sites": [["Y", "4g", 0.1696, 0.6696, 0], ["Au", "4h", 0.3717, 0.8717, 0.5], ["In", "2b", 0, 0, 0.5]], "relaxed_in": "r²SCAN", "starting_structure": "a calculated one from the Materials Project"}, "ground_state": {"method": "r²SCAN", "program": "dft", "energy_above_hull_meV_per_atom": 0, "magnetic_order": "none"}, "notes_on_the_results": {"notes": ["A separate calculation in PBEsol, with spin–orbit coupling, found an imaginary harmonic phonon, of 2.3i meV. So the crystal may distort, or its softest phonons may depend much on the method or the meshes, and these values may be well off.", "The density of states is averaged over much less than 0.1 eV, and a mean over that range differs from it.", "In μΩ cm, the resistivity is 1207 times the transport coupling, λ_tr, over the square of the plasma energy in eV, times 0.99 for how fully 300 K excites the phonons, and times 0.81 for the rest: the current favours the states that scatter least, and the bands change within kT of the Fermi level. The rise with temperature and the value at 77 K are by Ziman's formula, which at 77 K lay 10 to 80% above the full Boltzmann equation in our tests.", "The wire is a square one along c, the best of three directions at right angles, whose walls scatter every electron diffusely. Wires in other directions may differ: in our two tests on cubic metals, they gave up to 7% more in NiAl, and about twice as much in ReO₃.", "The mean free path isn't scaled to the converged plasma energy, and its convergence with the mesh for the Fermi surface wasn't checked. With an eighth of the points on the mesh for the Fermi surface, the resistivity comes out within 1%, and the wire's differs by under 1%. The density of states on the mesh for the Fermi surface is 9% above the converged one, so λ is probably about as much too high. The figure that is given for the states at the Fermi level is the converged one, and not the mesh's. There were 2 runs, in which the phonons' mesh, the k-points and the Fermi surface's mesh stood for supercells of the following widths. At 11, 34 and 89 Å, the Fermi surface wasn't well resolved, and λ was 0.59. The run at 11, 34 and 134 Å gave this result. The phonons' own mesh wasn't refined. At q = (0, 0, 0.5), q = (0.5, 0, 0), q = (0.5, 0, 0.5) and q = (0.5, 0.5, 0.5) in the reciprocal axes of the cell that is given, where a distortion would double the primitive cell, the phonons are merely interpolated, so an instability there could be missed. Correcting the interpolated phonons on a finer mesh of k-points moves λ by an estimated 15%, so it is rougher than usual."]}, "run_times": {"this_property": ["r²SCAN single point, 2 runs (10 atoms): 5 s (54 k-points) and 18 s (400 k-points) on 4 vCPUs.", "r²SCAN relaxation (10 atoms, 160 k-points, 5 steps): 33 s on 4 vCPUs (Intel Xeon Platinum 8375C).", "r²SCAN DFPT electron–phonon coupling with its ground state, Boltzmann resistivity and Eliashberg equations, 2 runs (10 atoms, 162 k-points, 6-point q-mesh): 40 min (3,072-point fine k- and q-mesh) and 47 min (10,368-point fine k- and q-mesh) on 60 vCPUs (Intel Xeon).", "Together these used 87 vCPU-hours."]}}